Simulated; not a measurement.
{"formula": "BaPd(SO4)2", "space_group": "C2/m", "property": "point defect", "of": {"defect": "K on Ba's site"}, "method": {"name": "r²SCAN supercell at one k-point, searched from several starting structures in PBEsol, corrected for its size, and set against HSE06's band edges", "program": "VASP 6.6.1, with our DFT code for the band edges and the permittivity, and pydefect 0.10.1 for the correction", "known_error": "Twenty-four acceptors' levels were 0.26 eV from measured ones on average, and mostly too deep, and localised holes were up to 0.8 eV too deep; formation energies were 0.5 eV off for Schottky and Frenkel pairs, nearly all in halides, and a like calculation of neutral oxygen vacancies was 0.8 eV off."}, "notes": ["Charges from +1 to −1 were calculated, in a supercell of 48 atoms whose images lie 9.6 Å apart. There, at one mean-value k-point, away from Γ, VASP relaxed eight defect structures with PBEsol, and then, with r²SCAN, the best at each charge that the defect held. A relaxation stops, often at its first step in the second functional, once it is predicted to gain under 4 meV more in the first or 8 meV in the second, and that gain is counted. One that runs out of steps may have up to 50 meV left. The size correction (after Kumagai and Oba) uses a static permittivity of 4.9 to 8.3 by axis.", "Only the nearest neighbours are listed, so longer bonds may be left out. In such a compound of Pd, HSE06's gap may be too wide as well as too narrow, and the levels' depths err with it. The edges' error also passes into the formation energies of charged states, and of those with a shallow or localised carrier.", "The remaining notes are on the crystal's structure and ground state.", "In our tests on compounds of Rh, Ir, Pd, Pt or Au with oxygen or a halogen, the gap in r²SCAN was typically 30 to 50% narrower than HSE06's, which may itself be too wide."], "caution": "Some of these results are doubtful; see the notes after them.", "structure": {"cell": {"a": 10.408, "b": 5.069, "c": 8.14, "beta": 118.7}, "sites": [["Ba", "2a", 0, 0, 0], ["Pd", "2c", 0, 0, 0.5], ["S", "4i", 0.406, 0, 0.232], ["O", "4i", 0.285, 0, 0.2724], ["O", "4i", 0.3637, 0, 0.0317], ["O", "8j", 0.0027, 0.2606, 0.314]], "relaxed_in": "r²SCAN", "starting_structure": "a calculated one from the Alexandria database"}, "values": {"host_band_gap_eV": 3.33, "stable_charges": [0, -1], "further_charges_may_be_stable": true, "transition_levels": [{"charges": "0/-1", "above_valence_band_eV": 1.37, "below_conduction_band_eV": 1.96, "kind": "hole localised at the defect"}], "formation_energy_with_fermi_level_at_valence_band_top_eV": {"0": 0.34, "-1": 1.7}, "formation_energy_with_fermi_level_in_mid_gap_eV": 0.04, "growth_for_these_energies": {"favours_the_defect": "most", "chemical_potentials_from_elements_at_0_K_eV": {"K": -4.14, "Ba": -8.37}, "in_equilibrium_with": ["the phases into which the crystal would decompose, in its place", "O₂ gas at 1000 K and 1 bar", "solid BaSO₄ from the Materials Project", "solid K₂S₂O₇ from the Materials Project"]}, "unpaired_electrons": {"0": 1, "-1": 0}, "capture_of_a_carrier": {"charge_before": 0, "captures": "electron", "zero_phonon_line_eV": 1.96, "relaxation_energy_eV": 0.62, "mean_phonon_energy_meV": 105, "huang_rhys_factor": 6.0, "classical_barrier_to_nonradiative_capture_eV": 0.71, "emission_peak_if_radiative_eV": 1.34, "emission_width_at_300_K_eV": 0.61}}, "ground_state": {"method": "r²SCAN", "program": "our DFT code", "energy_above_hull_meV_per_atom": 25, "magnetic_order": "none"}, "notes_on_the_results": {"notes": ["Aligned by the mean electrostatic potential, HSE06's valence-band top lies 1.08 eV below r²SCAN's, and its conduction-band bottom 0.68 eV above r²SCAN's, whose gap is 1.57 eV with the supercell's settings. Unless it is said below, a deep level stays put while those edges move, so its depth changes by that edge's shift.", "At the level (0/−1) the hole is localised on a single Pd (one with 4 O neighbours). Its energy is taken from the orbital that it empties, in the distorted cell with that orbital filled, since r²SCAN would spread it out, and moves with the valence-band top from r²SCAN to HSE06. It isn't clear whether one of its orbitals shifts with a band edge from r²SCAN to HSE06, which leaves its donor level unsettled.", "At a charge of −1, it has 10 O at 2.72 to 3.11 Å, where Ba had 10 O at 2.72 to 2.98 Å. At a charge of 0 the defect has the localised hole. 75% of its orbital is on one Pd. The Pd's 4 bonds to O, of 2.02 Å, shorten by 0.05 Å.", "These energies put the crystal 25 meV per atom above its competing phases of other formulas, which is within the functional's error, so it is taken as level with them, which narrows the chemical potentials' range or fixes them.", "At a charge of 0 the defect can capture an electron from the conduction-band bottom, which frees 1.96 eV. The atoms then move, by 1.5 amu^½ Å in mass-weighted distance, and give 0.62 eV to phonons, so the emission peaks at 1.34 eV. Of that relaxation, 0.34 eV is the correction for the cell's size, mostly for the ions' polarisation beyond it. The motion and its forces are only those within the cell. By the forces that set off that motion, the phonons' mean energy is 105 meV, and so the Huang–Rhys factor is 6.0. That makes the band 0.60 eV wide at half its height in the cold, and 0.61 eV at 300 K. The two states' parabolas cross 0.71 eV up, which is the classical barrier to capture without light. Any error in HSE06's gap passes into these energies. Stiff modes rule the phonons' mean energy, so the Huang–Rhys factor is a lower bound. The electron is taken from its band's edge, though by this method it first traps itself in this crystal, by 0.86 eV, which would lower the zero-phonon line by as much. In our tests in GaN, this method's emission peaks were 0.15 to 0.9 eV too low.", "By this method a hole also traps itself in the perfect crystal, by 0.43 eV, so no more than the rest of its depth binds it to the defect.", "These numbers aren't settled, and are only for information. With the Fermi level at the valence-band top, the formation energy came out at 2.14 eV at a charge of +1.", "O₂ is taken as no richer than at 1000 K and 1 bar, and all else is at 0 K. With the Fermi level less than 1.62 eV below the conduction-band bottom its energy is below zero, so it would form until it had pushed the Fermi level back."]}, "run_times": {"this_property": ["Our DFT code, r²SCAN single point (12 atoms, 60 k-points): 12 s on 4 vCPUs (Intel Xeon).", "Our DFT code, HSE06 single point with band energies (12 atoms, 60 k-points, bands at 2 k-points): 52 s on 16 vCPUs (Intel Xeon).", "Our DFT code, r²SCAN single point with band energies (12 atoms, 100 k-points, bands at 4 k-points): 12 s on 4 vCPUs (Intel Xeon).", "Our DFT code, r²SCAN DFPT Γ-point phonons, permittivity and Born charges with their ground state (12 atoms, 100 k-points, further k-points of its own for the field's response): 56 s on 16 vCPUs (Intel Xeon).", "pydefect, finite-size charge corrections, 15 runs: 2 to 3 s each on 4 vCPUs (AMD EPYC), summing to 34 s.", "Its runs, timed or not, include those on the perfect crystal, and any on an element, but not those behind its hull of competing phases."]}}